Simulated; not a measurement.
{"formula": "C16H12Cl2CoN8", "space_group": "P-1", "property": "magnetic ordering temperature, exchange couplings and magnons", "method": {"name": "r²SCAN+rVV10 fit to collinear orders' energies, with a classical Monte Carlo", "program": "The DFT code and UppASD 6.0.2", "known_error": "On insulators in our tests, it came within a quarter of the measured ordering temperature for 8 of 17, and was mostly too high."}, "notes": ["These values belong to the calculated collinear order, which may well not be the real one, and another order would have others.", "The couplings are from the energies of collinear orders, with the relaxed crystal held. 14 runs were made, in cells of up to 78 atoms. The k-meshes have 12 to 18 points.", "The Curie–Weiss temperature is much rougher than an ordering temperature, and can have the wrong sign where couplings compete.", "A coupling's neighbours are the number of such pairs that an atom of its first site has, on average.", "With the same couplings, quantum spins S would have mean-field and Curie–Weiss temperatures (S + 1)/S times as large as these classical ones.", "The remaining notes are on the crystal's structure and ground state.", "Without a U, the gap in r²SCAN+rVV10 of a compound with moments on an open d shell can be several times too narrow.", "r²SCAN+rVV10 can choose the wrong magnetic order, or give one to a crystal that really has none."], "caution": "Some of these results are doubtful; see the notes after them.", "structure": {"cell": {"a": 7.186, "b": 7.44, "c": 8.732, "alpha": 104.83, "beta": 94.56, "gamma": 105.59}, "sites": [["Co", "1a", 0, 0, 0], ["C", "2i", 0.1248, 0.1535, 0.3634], ["C", "2i", 0.2202, 0.6813, 0.9176], ["C", "2i", 0.2361, 0.3801, 0.9247], ["C", "2i", 0.2456, 0.2225, 0.5104], ["C", "2i", 0.3829, 0.132, 0.2291], ["C", "2i", 0.4271, 0.6723, 0.3229], ["C", "2i", 0.4461, 0.2482, 0.5158], ["C", "2i", 0.4854, 0.7992, 0.629], ["N", "2i", 0.1569, 0.8095, 0.913], ["N", "2i", 0.1855, 0.2169, 0.9242], ["N", "2i", 0.1915, 0.1092, 0.2242], ["N", "2i", 0.3132, 0.5561, 0.9205], ["H", "2i", -0.0314, 0.132, 0.3548], ["H", "2i", 0.1837, 0.2539, 0.6196], ["H", "2i", 0.3316, 0.7825, 0.6329], ["H", "2i", 0.4312, 0.0943, 0.1139], ["H", "2i", 0.4227, 0.5216, 0.268], ["H", "2i", 0.4844, 0.757, 0.2427], ["Cl", "2i", 0.1786, 0.6721, 0.3265]], "relaxed_in": "r²SCAN+rVV10", "starting_structure": "a measured one from the Crystallography Open Database"}, "values": {"curie_temperature_K": null, "mean_field_temperature_K": 3.4, "curie_weiss_temperature_K": 3.4, "model_keeps_the_order": true, "magnon_bandwidth_meV": 1.2, "mean_spins_with_what_they_induce_μB": {"Co": 3.0}, "chief_couplings": [{"pair": "Co–Co", "distance_Å": 7.44, "neighbours": 2, "J_meV": 0.44}]}, "ground_state": {"method": "r²SCAN+rVV10", "program": "dft", "energy_above_hull_meV_per_atom": 307, "magnetic_order": "ferromagnetic", "kind_of_order_is_decided_in_this_method": false}, "notes_on_the_results": {"notes": ["They are fitted to E = −Σ J e·e over pairs of unit vectors, so a positive J favours parallel spins. There are 4 couplings, out to 8.8 Å, which take in those of longer bonds. Of the couplings, 3 are too small to tell from none, and taken as none. The fit misses the energies by 0.00 meV per spin, where those energies span 0.88 meV per spin.", "All of one atom's couplings add up to: Co +0.87 meV.", "In the model this order is stable against every small turn, so no spiral, canting or other order lies lower.", "In a classical Monte Carlo (UppASD) it orders at 0.10 K, against 3.4 K in mean field. Its couplings of over a twentieth of the strongest join the spins only into chains. The Monte Carlo's figure then rests on what little holds the order together, and on the shape of the sample that was simulated, so it isn't given as a value. Whether and where the real crystal orders would also depend on quantum fluctuations and on the anisotropy, which is left out.", "The magnons are from linear spin-wave theory without anisotropy, and some spins twist almost freely, at least in one direction, so no stiffness is given for the long waves.", "The remaining notes are on the crystal's structure and ground state.", "Its volume ends 6% smaller than in the measured structure from which it began. The calculation leaves out thermal and zero-point expansion.", "The magnetic order is undecided, since the lowest states are too close to rank with confidence. The spins lie 7.2 Å or more apart and hardly couple, so they would be paramagnetic at all but the lowest temperatures."]}, "run_times": {"this_property": ["r²SCAN+rVV10 single point, 14 runs (78 atoms, spin-polarised): from 24 s (12 k-points) to 52 s (18 k-points) on 16 vCPUs (AMD EPYC), summing to 8.1 min.", "UppASD, classical Heisenberg Monte Carlo temperature scan with the model's ground state and spin waves (1 spin and 1 coupling per cell, supercells of some thousands of spins): 27 s on 16 vCPUs (AMD EPYC).", "Together these used 2.3 vCPU-hours."]}}